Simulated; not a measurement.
{"formula": "BaAg5In", "space_group": "I-4m2", "property": "optical response and colour of a metal", "method": {"name": "r²SCAN", "program": "dft", "known_error": "In our tests on 21 metals, its reflectance near 633 nm missed the measured one by 4 percentage points in the median, but by 19 to 28 in copper, TiN and AuAl₂, and in an earlier test by 38 in VN."}, "notes": ["The spectrum is that of independent particles, without local fields or spin–orbit coupling. The free electrons' damping isn't calculated, but taken as 0.1 eV. The transitions between bands are smeared by 0.1 eV, and their lifetimes, which would smooth peaks and dips, are left out.", "A reflectance is a flat surface's at normal incidence, and the colour is that of its mirror reflection in daylight. They and ε are means over polarisations. The film is free-standing and has that mean ε, and the sunlight is AM1.5G. The sphere is far smaller than the wavelength, and a value for a range is a mean over photon energy.", "r²SCAN puts the filled d bands of Ag too high, so any transitions from them begin too low, in a true metal by some tenths of an eV.", "The lowest plasmon is taken as the first energy at which ε₁ rises through zero with an ε₂ under 2, or under 5 if that zero is sharp."], "structure": {"cell": {"a": 7.36, "c": 5.665}, "sites": [["Ba", "2a", 0, 0, 0], ["Ag", "2c", 0, 0.5, 0.25], ["Ag", "8g", 0.3094, 0.3094, 0], ["In", "2d", 0, 0.5, 0.75]], "relaxed_in": "r²SCAN", "starting_structure": "a calculated one, made by putting other elements into a structure from the Materials Project or the Crystallography Open Database and relaxing it with the learned potential PET-OMat"}, "values": {"unscreened_plasma_energy_of_free_electrons_eV": 4.19, "polarisation_of_plasmon_and_onset": "none, as they are those of the mean ε", "lowest_plasmon_eV": null, "interband_onset_eV": null, "reflectance_percent": {"450 nm": 57, "550 nm": 63, "633 nm": 72, "650 nm": 73}, "permittivity_at_633_nm": {"ε1": -13, "ε2": 11}, "interband_ε2": {"0.5 eV": 91, "0.75 eV": 63, "1 eV": 35, "1.25 eV": 31, "1.5 eV": 31, "2 eV": 11, "3 eV": 6.6, "5 eV": 4.6}, "plasmonic_quality_−ε1/ε2_at_633_nm": 1.1, "colour_CIELAB": {"L*": 84, "a*": 2, "b*": 6, "C*": 6}, "sunlight_absorbed_by_an_opaque_piece_percent": 31, "daylight_through_a_10_nm_film_percent": 35, "width_of_hyperbolic_range_eV": 0.0, "absorption_of_a_small_sphere_in_water_um2_per_um3": {"400 to 700 nm": 26, "700 to 1350 nm": 3.9}, "mean_interband_ε2_from_800_to_2500_nm": 47}, "ground_state": {"method": "r²SCAN", "program": "dft", "energy_above_hull_meV_per_atom": 27, "magnetic_order": "none"}, "notes_on_the_results": {"notes": ["The mean ε₁ first rises through zero at 7.23 eV, but with an ε₂ of 2.1 that is too damped to count as a plasmon. With such a loss a zero counts only if its width is under a fifth of its energy, and this one's width is more than that energy. The mean ε has no plasmon up to 20 eV.", "The mean ε₂ of the transitions between bands is already over 1 at 0.3 eV, the lowest energy that is looked at, so no onset is given.", "At 633 nm, depending on the polarisation, it reflects 70% across c and 76% along c, a contrast of 6 points.", "Between 0.5 and 5 eV, a small sphere of it in water absorbs with its most prominent peak at 3.72 eV, where its cross-section for each volume is 82 μm² per μm³ and ε is −2.6 + 4.0i for the polarisation that absorbs most. The sphere's plasmon needs ε₁ near −3.5 and a small ε₂.", "From 7.08 eV to 7.25 eV, ε₁ is negative for one polarisation and positive for another. But to count as hyperbolic it has to be larger in size than ε₂ in both, and no such range is 0.05 eV wide. Within that stretch it comes nearest at 7.12 eV, where ε is −0.14 + 2.1i across c and 0.02 + 2.3i along c.", "The remaining notes are on the crystal's structure and ground state.", "Another structure of this formula, one from Alexandria in space group Pnma, lies 27 meV per atom below the crystal."]}, "run_times": {"this_property": ["r²SCAN single point with independent-particle optics (7 atoms, 360 k-points, 109 bands, k·p interpolation between the k-points): 73 s on 4 vCPUs (AMD EPYC)."]}}